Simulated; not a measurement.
{"formula": "Tl2ThU3O12", "space_group": "R-3m", "property": "refractive index and optical absorption", "method": {"name": "r²SCAN with spin–orbit coupling, by independent particles, with the shift that would give HSE06's gap without the coupling, and without excitons, local fields or phonons", "program": "dft", "known_error": "In our tests it missed 15 measured gaps of compounds of Tl, Pb or Bi by 0.4 eV on average, mostly too low, and eight refractive indices were 4% too high."}, "notes": ["Each transition is smeared by 0.1 eV, which limits how well an onset is placed.", "The remaining notes are on the crystal's structure and ground state.", "Where empty 5f levels set the gap, that in r²SCAN can be far narrower than a hybrid functional's, and we haven't tested it against measurement.", "With spin–orbit coupling a gap in r²SCAN is usually too narrow, so it needn't be nearer the real one than the gap without."], "caution": "Some of these results are doubtful; see the notes after them.", "structure": {"cell": {"a": 8.077, "c": 19.759}, "sites": [["Tl", "6c", 0, 0, 0.3132], ["Th", "3a", 0, 0, 0], ["U", "9d", 0.5, 0, 0.5], ["O", "18h", 0.1182, 0.8818, 0.187], ["O", "18h", 0.1353, 0.8647, 0.9327]], "relaxed_in": "r²SCAN", "starting_structure": "a calculated one from the Alexandria database"}, "values": {"refractive_index_at_long_wavelengths": 1.97, "electronic_permittivity": 3.9, "refractive_index_at_589_nm": 2.04, "refractive_index_at_589_nm_by_polarisation": {"across c": 2.04, "along c": 2.03}, "birefringence_at_long_wavelengths": 0.01, "birefringence_at_589_nm": 0.004, "abbe_number": 21, "onset_of_direct_absorption_at_1_per_μm_eV": 3.47, "onset_above_band_gap_eV": 0.17, "onset_of_direct_absorption_at_10_per_μm_eV": 4.34, "direct_absorption_at_589_nm_per_μm": 0, "efficiency_of_an_ideal_solar_cell_0.5_μm_thick_by_direct_absorption_percent": 1.3}, "ground_state": {"method": "r²SCAN", "program": "dft", "energy_above_hull_meV_per_atom": 77, "magnetic_order": "none"}, "notes_on_the_results": {"notes": ["Every transition is moved up by 1.58 eV, which without the coupling would make the least direct gap 3.84 eV, as in HSE06. The coupling narrows r²SCAN's least direct gap by 0.41 eV, to 1.84 eV, which the shift makes 3.43 eV. It narrows r²SCAN's band gap by 0.44 eV, and the same change turns the 3.74 eV in HSE06 into 3.30 eV.", "Some polarisation reaches 1 per μm at 3.45 eV, and at 3.74 eV all of them do, a spread of 0.29 eV. By axis, it is first reached at 3.45 eV across c and 3.74 eV along c.", "Up to 10 eV, the mean ε₂, smoothed by 0.1 eV, has a peak of 5.4 at 8.5 eV.", "Without the coupling, by the same functional and shift, absorption would reach 1 per μm at 4.09 eV, which is 0.35 eV above its band gap of 3.74 eV; the spread between polarisations would be 0.35 eV; the index at 589 nm would be 2.04; the Abbe number would be 22.0; a film's efficiency would be 0.0%.", "With an empty 5f shell, the real absorption can begin far under HSE06's gap. UO₃'s begins about 1 eV under it (Wei et al., Chem. Sci. 16, 6744, 2025), and uranyl salts absorb from 2.5 eV (Skrodzki et al., Sci. Rep. 8, 11629, 2018), though our HSE06 gives UO₂F₂ a gap of 5.0 eV. r²SCAN misplaces the f levels of uranium, so the transitions from or to them are unreliable."]}, "run_times": {"this_property": ["r²SCAN single point (18 atoms, 3×3×3 k-mesh): 11 s on 4 vCPUs (Intel Xeon).", "HSE06 single point with band energies (18 atoms, 3×3×3 k-mesh, bands at 3 k-points): 88 s on 16 vCPUs (Intel Xeon).", "r²SCAN+SOC single point with band energies (18 atoms, 3×3×3 k-mesh, with a search for the band edges over many further k-points): 19 s on 16 vCPUs (Intel Xeon).", "r²SCAN+SOC single point with independent-particle optics (18 atoms, 3×3×3 k-mesh, 12×12×12 k-mesh for the optics, 238 empty bands): 39 min on 32 vCPUs (Intel Xeon).", "r²SCAN single point with independent-particle optics (18 atoms, 3×3×3 k-mesh, 12×12×12 k-mesh for the optics, 195 bands): 62 s on 16 vCPUs (Intel Xeon).", "r²SCAN single point with independent-particle optics (18 atoms, 4×4×4 k-mesh, 195 bands, k·p interpolation between the k-points): 3.0 min on 4 vCPUs (Intel Xeon).", "Together these used 22 vCPU-hours."]}}